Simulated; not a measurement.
{"formula": "Y2Mg3Ag2", "space_group": "C2/m", "property": "electric field gradients and quadrupole couplings", "method": {"name": "r²SCAN", "program": "dft", "known_error": "In our tests on 74 crystals, 83 quadrupole couplings of various elements lay typically 10% from the measured ones, and within 25% four times in five, though small ones can be far off."}, "notes": ["The gradients are for atoms at rest. Vzz is the tensor's principal value of largest size. A coupling is the size of eQVzz/h, for the isotope's tabulated quadrupole moment Q (Stone, IAEA, INDC(NDS)-0833, 2021). A site's number counts its element's sites in the structure's order."], "caution": "Some of these results are doubtful; see the notes after them.", "values": {"sites": {"Y": {"Vzz_1e21_V_per_m2": 1.88, "asymmetry": 0.02}, "Mg1": {"Vzz_1e21_V_per_m2": 1.84, "asymmetry": 0.26, "Vzz_axis": "at 89° to its shortest bond (to Ag)", "isotope": "25Mg", "quadrupole_coupling_size_MHz": 8.85, "highest_NQR_line_MHz": 2.62}, "Mg2": {"Vzz_1e21_V_per_m2": 0.54, "asymmetry": 0.53, "Vzz_axis": "at 58° to its shortest bond (to Ag)", "isotope": "25Mg", "quadrupole_coupling_size_MHz": 2.62, "highest_NQR_line_MHz": 0.747}, "Ag": {"Vzz_1e21_V_per_m2": -5.23, "asymmetry": 0.81}}}, "structure": {"cell": {"a": 10.185, "b": 4.632, "c": 7.475, "beta": 112.27}, "sites": [["Y", "4i", 0.363, 0, 0.2176], ["Mg", "2a", 0, 0, 0], ["Mg", "4i", 0.1298, 0, 0.4383], ["Ag", "4i", 0.3461, 0, 0.7982]], "relaxed_in": "r²SCAN", "starting_structure": "a calculated one from the Alexandria database"}, "ground_state": {"method": "r²SCAN", "program": "dft", "energy_above_hull_meV_per_atom": 11, "magnetic_order": "none"}, "notes_on_the_results": {"notes": ["At Y and Ag, a coarser mesh of k-points may change the gradient by up to a quarter, or by 0.04 × 10²¹ V/m² where it is small.", "Where the asymmetry is near 1, Vzz's sign and axis say little."]}, "run_times": {"this_property": ["r²SCAN single point with electric field gradients, 2 runs (7 atoms): 15 s (1,323 k-points) and 23 s (2,673 k-points) on 16 vCPUs (AMD EPYC)."]}}